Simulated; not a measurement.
{"formula": "BiCrSe3", "space_group": "P2_1/m", "property": "magnetic ground state among collinear orders", "method": {"name": "r²SCAN+rVV10", "program": "dft", "known_error": "On insulators without a U in our tests, it told rightly whether a magnet has a net moment or is an antiferromagnet in 124 of 135, missed measured ordered moments by 0.4 μB on average, and gave an order to 9 of 22 that really have none. Its competing phases and elements may have used one too. Put on one zero, their energies agreed within 0.13 meV per atom in nine of ten, but about one magnetic run in fifty ended in another state."}, "notes": ["The moments are spins alone, and a site's is that within a sphere whose radius is about 0.4 of its atom's shortest bond.", "A label such as Se1 counts that element's sites, in the structure's order.", "The values with spin–orbit coupling rest on a further run, with no atom moved and the spins started along c. All the others leave it out.", "Without spin–orbit coupling, the gap in r²SCAN+rVV10 of a compound of Pb, Bi or Po can be far wider than the real one, as it is in PbTe and Bi₂Te₃.", "With spin–orbit coupling a gap in r²SCAN+rVV10 is usually too narrow, so it needn't be nearer the real one than the gap without."], "caution": "Some of these results are doubtful; see the notes after them.", "values": {"magnetic_order": "ferromagnetic", "kind_of_order_is_decided_in_this_method": true, "net_moment_μB_per_formula_unit": 3.0, "magnetisation_T": 0.28, "site_moments_μB": {"Cr": 3.01, "Se1": -0.07, "Se2": -0.12, "Se3": -0.09}, "with_spin_orbit": {"sizes_of_spin_moments_μB": {"Cr": 3.02}, "net_spin_moment_μB_per_formula_unit": 2.98}, "without_it_on_the_same_k_points": {"sizes_of_spin_moments_μB": {"Cr": 3.02}, "net_spin_moment_μB_per_formula_unit": 3.0}, "list_of_orders": [{"order": "parallel spins", "energy_meV_per_magnetic_atom": 0}, {"order": "spins opposed in none of the Cr–Cr pairs at 3.84 Å, none at 3.89 Å, all at 6.62 Å and none at 6.87 Å", "energy_meV_per_magnetic_atom": 1.2}, {"order": "spins opposed in none of the Cr–Cr pairs at 3.84 Å, none at 3.89 Å, none at 6.62 Å and half at 6.87 Å", "energy_meV_per_magnetic_atom": 8.2}, {"order": "spins opposed in none of the Cr–Cr pairs at 3.84 Å, none at 3.89 Å, none at 6.62 Å and all at 6.87 Å", "energy_meV_per_magnetic_atom": 18.3}, {"order": "spins opposed in all of the Cr–Cr pairs at 3.84 Å, half at 3.89 Å, half at 6.62 Å and all at 6.87 Å", "energy_meV_per_magnetic_atom": 60}]}, "structure": {"cell": {"a": 6.866, "b": 3.844, "c": 9.473, "beta": 90.4}, "sites": [["Bi", "2e", 0.0803, 0.25, 0.2009], ["Cr", "2e", 0.4256, 0.25, 0.8296], ["Se", "2e", 0.125, 0.25, 0.6557], ["Se", "2e", 0.4416, 0.25, 0.3244], ["Se", "2e", 0.704, 0.25, 0.0123]], "relaxed_in": "r²SCAN+rVV10", "starting_structure": "a calculated one from the Alexandria database"}, "ground_state": {"method": "r²SCAN+rVV10", "program": "dft", "energy_above_hull_meV_per_atom": 60}, "notes_on_the_results": {"notes": ["By their coarse meshes of k-points, the list's energies can be several meV off.", "The crystal lies 60 meV per atom above another structure of this formula, one built by analogy with a form of CrSbSe₃, in space group Pnma.", "This is the lowest state found from 16 collinear starts. The list's distances and energies, per Cr, are from rougher runs with fewer k-points, on the structure relaxed from parallel spins. With the full k-points, and relaxed only where that promised a gain, the best other state lies 1.1 meV per Cr higher. The list leaves out further states, from +19.7 up."]}}